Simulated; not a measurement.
{"formula": "TiP2S6", "space_group": "Fdd2", "property": "electronic permittivity and Born charges", "method": {"name": "HSE06 perturbation theory, with the ions held, on the structure from r²SCAN", "program": "dft", "known_error": "In our tests of HSE06 on 19 crystals without moments, the electronic permittivity was typically 2% from the measured one, and at worst 35% too low."}, "notes": ["Those differ slightly, which adds to the error of any difference between the runs, and can by itself fail a check.", "The indices and the reflectance, at normal incidence, hold well below the gap and above the vibrations, and the polarisability is by Clausius and Mossotti's relation. A single permittivity is a mean over directions, and the single index and the reflectance follow from the mean electronic permittivity. The principal indices are listed lowest first, and the birefringence is their spread.", "Tensors have x along a and y in the plane of a and b, and a Born tensor is that of the atom at its site's listed position, with a row for each direction of the field. An element's sites are numbered in the structure's order.", "The structure's stability wasn't tested in HSE06.", "The remaining notes are on the crystal's structure and ground state.", "The gap in r²SCAN is typically 20 to 30% too narrow, by our tests."], "caution": "Some of these results are doubtful; see the notes after them.", "values": {"electronic_permittivity": 5.06, "refractive_index": 2.25, "principal_refractive_indices": [2.001, 2.212, 2.509], "birefringence": 0.508, "reflectance_below_the_gap": 0.148, "electronic_polarisability_Å3_per_formula_unit": 32.6, "electronic_permittivity_tensor": [[4.0, 0, 0], [0, 4.89, 0], [0, 0, 6.29]], "born_charges_e": [{"site": "Ti", "mean": 4.19, "tensor": [[3.18, -1.2, 0], [-0.75, 4.01, 0], [0, 0, 5.39]]}, {"site": "P", "mean": 2.24, "tensor": [[1.08, 0.84, 1.2], [0.59, 2.1, 1.55], [-0.54, 1.59, 3.53]]}, {"site": "S1", "mean": -1.36, "tensor": [[-0.95, -0.62, -0.73], [-0.5, -1.57, -0.84], [-0.57, -0.94, -1.57]]}, {"site": "S2", "mean": -1.63, "tensor": [[-0.93, 0.22, 0.54], [0.45, -0.69, -0.47], [0.67, -0.5, -3.27]]}, {"site": "S3", "mean": -1.34, "tensor": [[-0.79, 0.56, -0.64], [0.53, -1.85, 0.62], [-0.58, 0.76, -1.39]]}]}, "structure": {"cell": {"a": 7.944, "b": 11.28, "c": 21.172}, "sites": [["Ti", "8a", 0, 0, 0], ["P", "16b", 0.1086, 0.0626, 0.1634], ["S", "16b", 0.0188, 0.2292, 0.1738], ["S", "16b", 0.0308, 0.2723, 0.3293], ["S", "16b", 0.016, 0.2157, 0.9864]], "relaxed_in": "r²SCAN", "starting_structure": "a measured one from the Crystallography Open Database"}, "ground_state": {"method": "r²SCAN", "program": "dft", "energy_above_hull_meV_per_atom": 0, "magnetic_order": "none"}, "notes_on_the_results": {"notes": ["The field's k-mesh was a little too coarse. So HSE06's response is corrected by two thirds of the change that r²SCAN shows from that mesh to a converged one, since HSE06's electronic permittivity changed by about that share in our tests. Uncorrected, the mean electronic permittivity is 4.97.", "The remaining notes are on the crystal's structure and ground state.", "Its volume ends 9% larger and its cell's a ends 7% longer than in the measured structure from which it began, which is beyond the usual error."]}, "run_times": {"this_property": ["HSE06 single point (18 atoms, 15 k-points): 20 s on 16 vCPUs (AMD EPYC).", "HSE06 DFPT permittivity and Born charges with their ground state (18 atoms, 15 k-points): 20 min on 32 vCPUs (Intel Xeon).", "r²SCAN DFPT permittivity and Born charges with their ground state (18 atoms, 15 k-points): 71 s on 16 vCPUs (AMD EPYC).", "r²SCAN DFPT permittivity and Born charges with their ground state (18 atoms, 32 k-points, 32-point k-mesh for the density and further k-points of its own for the field's response): 19 s on 16 vCPUs (AMD EPYC).", "Together these used 11 vCPU-hours."]}}